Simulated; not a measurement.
{"formula": "Cs2Cd3Te4", "space_group": "Ibam", "property": "the gap's shift by zero-point motion and by warming, and its slope", "method": {"name": "the gap with temperature, starting from the crystal as relaxed in r²SCAN+rVV10", "program": "VASP 6.6.1; our DFT code; the learned potential PET-OMAD; the learned potential PET-MAD", "settings": {"functional": "r2SCAN"}, "run_in": "r²SCAN", "by_quantity": ["band gap: r²SCAN+rVV10's gap plus its shift to 300 K, by r²SCAN's harmonic phonons, and in part a learned potential's expansion of a structure that it relaxed and DFT didn't", "slope of the gap with temperature, zero-point shift of the gap: r²SCAN's harmonic phonons, and in part a learned potential's expansion of a structure that it relaxed and DFT didn't"], "in_general": "Second-order perturbation theory (Allen, Heine and Cardona, non-adiabatic) shifts the ground state's band edges by PBEsol's or r²SCAN's harmonic phonons, corrected for long polar waves. Thermal expansion comes from a learned potential, which relaxes the crystal itself, and its effect from the ground state's method. Anharmonicity, spin–orbit coupling and excitons are omitted. PBE's zero-point shifts mostly lie within 25% of measured ones (Miglio and others, 2020), and slopes are usually too gentle. A run that names no functional takes r²SCAN where the tool allows that for the crystal, and otherwise PBEsol. In our tests on 15 crystals, r²SCAN's zero-point shifts were 40% over measured ones at the median. PBEsol's shifts are ABINIT's or Quantum ESPRESSO 7.5's, with our own pseudopotentials. r²SCAN's are VASP's, from displaced supercells. Our scripts join the sums and work out α, the expansion, supercells' force constants and, outside ABINIT, the longest waves."}, "caution": "Some of these results are doubtful; see the notes after them.", "structure": {"cell": {"a": 6.716, "b": 13.124, "c": 15.493}, "sites": [["Cs", "8j", 0.2309, 0.3779, 0], ["Cd", "4a", 0, 0, 0.25], ["Cd", "8g", 0, 0.2719, 0.25], ["Te", "16k", 0.2267, 0.8699, 0.3595]], "relaxed_in": "r²SCAN+rVV10", "starting_structure": "a measured one from the Crystallography Open Database"}, "values": {"zero-point_shift_of_the_gap_with_r²SCAN's_phonons_in_meV": -79, "shift_of_the_gap_at_300_K_from_the_static_crystal's_with_r²SCAN's_phonons_in_meV": -291, "change_of_the_gap_with_temperature_near_300_K_with_r²SCAN's_phonons_in_meV/K": -0.859, "change_of_the_gap_with_temperature_near_300_K_at_a_fixed_lattice_with_r²SCAN's_phonons_in_meV/K": -0.709, "zero-point_shift_of_the_gap_at_a_fixed_lattice_with_r²SCAN's_phonons_in_meV": -73, "shift_of_the_gap_at_300_K_at_a_fixed_lattice_with_r²SCAN's_phonons_in_meV": -249, "band_gap_at_300_K_with_r²SCAN's_phonons_in_eV": 1.88, "Fröhlich_coupling_α_of_the_more_strongly_coupled_carrier_with_r²SCAN's_phonons": 2.1}, "notes_on_the_results": {"notes": ["The gap with temperature, by the non-adiabatic theory of Allen, Heine and Cardona in VASP, with r²SCAN's electrons and harmonic phonons in the ground state's own cell. Between the ground state's band edges this calculation has a gap of 2.21 eV.", "At a fixed lattice, zero-point motion moves the valence edge (at Γ) by +38 meV and the conduction edge (at Γ) by −35, and so the gap by −73. At 300 K these are +112, −137 and −249 meV.", "For comparison, the long-range field of polar phonons alone would bind a hole by 31 meV (α = 2.1, with ⟨√m⟩² = 0.73 electron masses), and an electron by 16 meV (α = 1.2, with ⟨√m⟩² = 0.2 electron masses). That is Fröhlich's αħω, with ε∞ = 5.6, ε₀ = 10.3 and a mean polar phonon of 14 meV. The Born charges and ε∞ are by perturbation theory in our DFT code, with r²SCAN.", "The phonons' mean energy is 10 meV. The atoms' root mean square displacements along one axis at 0 and 300 K are, in pm: Cd 4.8 and 15.3; Te 4.5 and 14.5; Cs 5.4 and 17.8.", "The thermal expansion is by the quasi-harmonic approximation to first order, in the learned potential PET-OMAD, on a structure that the potential relaxed and DFT didn't. Put on the ground state's own cell, it changes the volume by +0.43% at 0 K and +3.04% at 300 K, by which temperature it has changed a by +1.10%, b by +0.91% and c by +1.00%. In r²SCAN+rVV10 that moves the gap by −7 and −42 meV, with a slope of −0.150 meV/K near 300 K. A second learned potential, PET-MAD, gives its own expansion, likewise of a structure that it relaxed, by which the gap in r²SCAN+rVV10 moves by −4 and −17 meV, with a slope of −0.064 meV/K. Such potentials' expansions are typically 10 to 20% off measurement, and they often err on which axis expands more.", "In all, the gap lies −79 meV from the static crystal's at 0 K, and −291 meV at 300 K. Near 300 K it changes by −0.859 meV/K: −0.709 by vibrations and −0.150 by expansion. With r²SCAN+rVV10's static gap of 2.17 eV, that leaves 1.88 eV at 300 K.", "The phonons were calculated in one supercell, of 72 atoms and with one wave vector for its electrons, and interpolated to a mesh of 12×12×12, with a correction for longer polar waves. Halving that mesh moves the shifts at 0 and 300 K by 18 and 0 meV, and the slope by 0.08 meV/K. The sum's broadening, of 20 meV, makes the polar phonons' part of the slope a tenth or two too steep. Spin–orbit coupling is left out, which with Te can change an edge and its shift."], "on_the_method": {"caveats": ["A second learned potential, PET-MAD, gives its own expansion, likewise of a structure that it relaxed, by which the gap in r²SCAN+rVV10 moves by −4 and −17 meV, with a slope of −0.064 meV/K. Such potentials' expansions are typically 10 to 20% off measurement, and they often err on which axis expands more."]}}, "run_times": {"this_calculation": ["Our DFT code, r²SCAN single point (18 atoms, 24 k-points): 26 s on 4 vCPUs (AMD EPYC).", "Our DFT code, r²SCAN DFPT permittivity and Born charges with their ground state (18 atoms, 24 k-points, further k-points of its own for the field's response): 3.1 min on 16 vCPUs (Intel Xeon).", "The learned potential PET-OMAD, relaxation, and quasi-harmonic phonons in supercells (18-atom unit cell): 2.3 min on 4 vCPUs (Intel Xeon).", "Our DFT code, r²SCAN+rVV10 single point, 7 runs (18 atoms, 72 k-points): 9 to 18 s each on 16 vCPUs, summing to 86 s.", "Our DFT code, r²SCAN+rVV10 single point with band energies, 8 runs (18 atoms, 24 k-points): from 11 s to 34 s (both of those: bands at 40 k-points) on 16 vCPUs, summing to 2.5 min.", "Our DFT code, r²SCAN+rVV10 single point with band energies, 2 runs (18 atoms, 24 k-points, bands at 4 k-points): 14 s each on 4 vCPUs (AMD EPYC).", "The learned potential PET-MAD, relaxation, and quasi-harmonic phonons in supercells (18-atom unit cell): 2.5 min on 4 vCPUs (Intel Xeon)."]}}